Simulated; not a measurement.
{"property": "capture of carriers at a defect's level", "host": "diamond", "formula": "C", "space_group": "Fd-3m", "defect": "Ir on a site of C", "symbol": "Ir_C", "level": "(+1/0)", "series": ["Capture at the levels of Ir_C in diamond", "Capture at the (+1/0) level of Ir_C in diamond, alone and with a neighbouring defect", "Capture at the (+1/0) level of defects on a site of C in diamond", "Capture at the (+1/0) level of Ir on a group-IV site, in several hosts"], "method": "Every value is calculated by DFT, and not measured, in our plane-wave PAW DFT code. Each is under its method's name: the screened hybrid HSE06; DD-r²SCAN, which is r²SCAN with a share of 1/ε∞ = 0.173 of unscreened exact exchange; the middle-range hybrid HISS; or plain r²SCAN, whose gap is too narrow. The cell has 216 sites, on r²SCAN's lattice, with a shifted 2×2×2 k-mesh and smooth cutoffs centred on 390 eV (HSE06 and HISS) and 570 eV (DD-r²SCAN and r²SCAN). Each charge's start came from a search of many sites, shapes and spins in r²SCAN and HSE06. HSE06 relaxed those starts. To find two states that a downhill path joins, one charge's structure is then given the other charge and relaxed. Each method relaxed both states at those spins, and followed each along the line through the minima, with closed shells kept unpolarised. Lower electronic states were searched for at both minima's structures, and not at the other points. The points take a looser SCF tolerance than the default, which moved a test's energy by under 0.2 meV. Where the carrier leaves its orbital on the defect, the difference of the two curves is extended as a straight line. Levels have Kumagai and Oba's correction (Phys. Rev. B 89, 195205), and count from that method's own band edges. Cross-sections follow Alkauskas, Yan and Van de Walle (Phys. Rev. B 90, 075202), on each method's anharmonic curves. All take HSE06's electron–phonon coupling with the bands within 26 meV of the edge, uncorrected for the cell's charge, and a point charge's Sommerfeld factor at HSE06's harmonic mean mass. That analysis is by our own code. There is no spin–orbit coupling, dispersion term, vibrational entropy or narrowing of the gap by vibrations.", "lab_check": {"result": "This kind missed most of the marks that were set before it was compared with measurements. Only its levels passed. The figures are HSE06's, mostly for Si, Ge and GaN, and no gate oxide or silicon nitride was checked.", "levels": "Passed in HSE06 and DD-r²SCAN, and missed in the other two. 55 of 57 were found, and missed by 0.13 eV on average (10% of the gap), and by up to 0.67. DD-r²SCAN's missed by 0.13, HISS's by 0.18 and r²SCAN's by 0.28. Differences within a host missed by 0.14 eV, which is 90% of their mean size, though those over 0.2 eV had the right sign in 93% of pairs. The only three in oxides (Ga₂O₃ and ZnO) were all about 0.4 eV too shallow (34 to 71% of their depth). HSE06's gaps of GaN and AlN are 8% too narrow, and the other hybrids' 5 to 16% too wide. Oxides' gaps may be further off.", "relaxation_energies": "Missed. 20 were too large by 0.17 eV on average (53% of the measured mean), as an offset and not a factor, and the other hybrids' were larger still. In GaN about 0.07 eV of that comes from how the measured ones are defined. Changes within a host were good to 28%, and those over 0.1 eV had the right sign in 96% of pairs. Ten phonon energies were 37% too low, largely as they leave out the ions beyond the cell.", "light": "Missed. All 16 energies were too low, by 0.45 eV on average (17%; DD-r²SCAN's missed by 12% and HISS's by 11%) and by up to 1.3 in ZnO, though changes over 0.2 eV within a host all had the right sign. Ten widths in GaN were within 11% on average, but their order was unreliable.", "cross_sections": "Missed badly. 30 of 44 got a value. The 16 that release under three times their relaxation energy were off by a median factor of 10, and by up to 10⁵. The other 14 were off by a median factor of about 6,000, and by up to 10¹⁰ or more, nearly all too low, as were all 7 at attractive centres.", "barriers": "Missed. The cross-sections' own had a value for only 11, which missed by 0.02 eV on average, or as much as their size. Of the 16 classical barriers on the curves, 8 were under 0.1 eV, and the rest were 0.12 to 2.3 eV. So a high barrier or a small cross-section here doesn't show that the real capture is slow."}, "known_error": "A random sample, of 69 levels of 25 defects, was repeated in HSE06 in a cell about twice as large, at one k-point. In gaps over 2 eV the levels moved by 0.3% of the gap on average, the relaxation energies by 1.5% of their mean and the barriers by 5% of theirs. In narrower gaps those were 1.3%, 7% and 27%, the last mostly in a few cases. Cross-sections typically moved under twofold, but at worst by over 10⁵ (in Ge). By the later, fuller set of those repeats, about one in nine distances between the minima, and one in seven Huang–Rhys factors, moved by 10% or more. Searching 26 crossings in all coordinates changed their barriers by about 20% of their mean, and lowered 5 by over 0.1 eV. In a small cell, VASP's HSE06 repeated 172 sums of the two relaxation energies to 0.3% of their mean in the wider gaps, and to 0.5% in the narrower. In one more it ended in another electronic state, and was 55% higher. A barrier that rests on an extended curve is rough. Searching 47 defects again, with three times the random moves, found a state that was over 0.1 eV lower at 5 of their 154 stable charges (3%), all in oxides.", "definitions": "Q is the mass-weighted distance along the straight line from the higher charge's minimum (x = 0) to the lower's (x = 1). A charge's relaxation energy is its energy at the other's structure above its own minimum. Its phonon energy is from the cell's curvature along Q about that minimum, and its Huang–Rhys factor counts the phonons in its relaxation. A barrier on the curves is the least classical energy at which the two states meet, with the carrier at its band's edge. Tunnelling or a crossing off the line can make a real activation energy far lower, and a repulsive centre's field adds to it. Marcus's is (released − λ)²/4λ, for the mean relaxation energy λ, where the two are within twofold. A capture is inverted if it releases more than the final charge's relaxation energy. Light's energies are vertical ones, between the level and that band's edge. They're given where they lie in the gap and both charges keep the carrier on the defect, and don't show that it glows. A width is at half height, for a Gaussian. It takes one vibration along the line for all those in the cell, and so is narrower than they would give wherever soft and stiff ones both take part. A cross-section is for direct capture by many phonons alone, into one final structure, and is the coefficient over √(3kT/m), with the density-of-states mass. It leaves out capture through excited or hydrogen-like states, other vibrations, Auger capture and light, so a real one can be far larger. The carrier is taken to be in its band, though many oxides trap holes by themselves. A host's atom between the sites, with an empty site beside it, has sometimes just swung aside by about 1 Å, with its bonds whole. A small v is a vacancy.", "band_gap_eV": {"HSE06": 5.29, "DD-r²SCAN": 5.59, "HISS": 6.02, "r²SCAN": 4.36}, "level_above_valence_band_eV": {"HSE06": 3.13, "DD-r²SCAN": 3.27, "HISS": 3.46, "r²SCAN": 2.7}, "distance_between_the_minima_u½Å": {"HSE06": 1.8, "DD-r²SCAN": 1.75, "HISS": 1.8, "r²SCAN": 1.69}, "longest_move_of_an_atom_Å": {"HSE06": 0.13, "DD-r²SCAN": 0.13, "HISS": 0.13, "r²SCAN": 0.12}, "states": [{"charge": 1, "net_spin_μB": 0, "structure_in_HSE06": "One Ir lies on a 4-fold site of C, with 12 C at 1.83 to 2.59 Å. Only an atom's twelve nearest neighbours are counted, and others may be as near as the last.", "relaxation_energy_eV": {"HSE06": 0.32, "DD-r²SCAN": 0.33, "HISS": 0.35, "r²SCAN": 0.3}, "phonon_energy_meV": {"HSE06": 30, "DD-r²SCAN": 31, "HISS": 31, "r²SCAN": 30}, "Huang_Rhys_factor": {"HSE06": 11.0, "DD-r²SCAN": 11.0, "HISS": 11.0, "r²SCAN": 9.9}}, {"charge": 0, "net_spin_μB": 1, "structure_in_HSE06": "One Ir lies on a 4-fold site of C, with 12 C at 1.84 to 2.58 Å. Only an atom's twelve nearest neighbours are counted, and others may be as near as the last.", "relaxation_energy_eV": {"HSE06": 0.29, "DD-r²SCAN": 0.29, "HISS": 0.31, "r²SCAN": 0.25}, "phonon_energy_meV": {"HSE06": 27, "DD-r²SCAN": 28, "HISS": 29, "r²SCAN": 28}, "Huang_Rhys_factor": {"HSE06": 10.0, "DD-r²SCAN": 10.0, "HISS": 11.0, "r²SCAN": 9.0}}], "electron_capture": {"reaction": "Ir_C(+1) + e⁻ → Ir_C(0)", "centre": "attractive", "energy_released_eV": {"HSE06": 2.17, "DD-r²SCAN": 2.31, "HISS": 2.56, "r²SCAN": 1.66}, "barrier_rests_on_an_extended_curve_in": "HSE06, DD-r²SCAN, HISS and r²SCAN", "barrier_on_the_curves_eV": {"HSE06": "over 2.5", "DD-r²SCAN": "over 2.5", "HISS": "over 2.5", "r²SCAN": "over 2.5"}, "Marcus's_barrier_eV": {"HSE06": "over 2.5", "DD-r²SCAN": "over 2.5", "HISS": "over 2.5", "r²SCAN": 1.72}, "emitted_light_eV": {"HSE06": 1.88, "DD-r²SCAN": 2.02, "HISS": 2.25, "r²SCAN": 1.41}, "its_width_at_0_K_eV": {"HSE06": 0.2, "DD-r²SCAN": 0.2, "HISS": 0.21, "r²SCAN": 0.15}, "absorbed_light_that_frees_the_carrier_eV": {"HSE06": 2.49, "DD-r²SCAN": 2.65, "HISS": 2.9, "r²SCAN": 1.96}, "doubts_on_the_cross_section": "In HSE06 the capture releases over three times its relaxation energy, where one vibration gives far too little, and other routes usually take over. An attractive centre often captures much faster through its hydrogen-like states.", "direct_multiphonon_cross_section_at_300_K_cm²": {"HSE06": "under 1e-24", "DD-r²SCAN": "under 1e-24", "HISS": "under 1e-24", "r²SCAN": "under 1e-24"}, "in_HSE06": {"coupling_eV_per_u½Å": 0.031, "coupling_taken_at": "Ir_C(0)", "Sommerfeld_factor_at_300_K": 17.0}}, "hole_capture": {"reaction": "Ir_C(0) + h⁺ → Ir_C(+1)", "centre": "neutral", "energy_released_eV": {"HSE06": 3.13, "DD-r²SCAN": 3.27, "HISS": 3.46, "r²SCAN": 2.7}, "barrier_on_the_curves_eV": {"HSE06": "over 2.5", "DD-r²SCAN": "over 2.5", "HISS": "over 2.5", "r²SCAN": "over 2.5"}, "Marcus's_barrier_eV": {"HSE06": "over 2.5", "DD-r²SCAN": "over 2.5", "HISS": "over 2.5", "r²SCAN": "over 2.5"}, "emitted_light_eV": {"HSE06": 2.8, "DD-r²SCAN": 2.94, "HISS": 3.11, "r²SCAN": 2.4}, "its_width_at_0_K_eV": {"HSE06": 0.23, "DD-r²SCAN": 0.24, "HISS": 0.24, "r²SCAN": 0.23}, "absorbed_light_that_frees_the_carrier_eV": {"HSE06": 3.41, "DD-r²SCAN": 3.56, "HISS": 3.77, "r²SCAN": 2.95}, "doubts_on_the_cross_section": "In HSE06 the capture releases over three times its relaxation energy, where one vibration gives far too little, and other routes usually take over.", "direct_multiphonon_cross_section_at_300_K_cm²": {"HSE06": "under 1e-24", "DD-r²SCAN": "under 1e-24", "HISS": "under 1e-24", "r²SCAN": "under 1e-24"}, "in_HSE06": {"coupling_eV_per_u½Å": 0.019, "coupling_taken_at": "Ir_C(+1)", "Sommerfeld_factor_at_300_K": 1.0}}, "agreement_between_methods": {"the_level_lies": {"in the gap's upper half": "HSE06, DD-r²SCAN, HISS and r²SCAN"}, "the_lower_barrier_on_the_curves_is": {"neither, within 0.05 eV or both too high": "HSE06, DD-r²SCAN, HISS and r²SCAN"}, "the_electron's_capture_is": {"inverted": "HSE06, DD-r²SCAN, HISS and r²SCAN"}, "the_hole's_capture_is": {"inverted": "HSE06, DD-r²SCAN, HISS and r²SCAN"}, "range_of_λ_among_the_hybrids_as_percent_of_its_mean": 8}, "atoms_in_HSE06": {"orbital_that_takes_the_carrier": "By Löwdin's projections at x = 0.5 and one k-point, which can make like atoms differ, it has 31% on C1 (mostly p) and 31% on Ir1 (mostly d), and 3% on the half of the atoms that is furthest from the defect.", "bonds_and_near_distances_that_change_most_Å_from_+1_to_0": ["C8–Ir1 2.585 → 2.691", "C9–Ir1 2.585 → 2.691", "C10–Ir1 2.585 → 2.691", "C7–Ir1 2.585 → 2.505", "C5–Ir1 2.585 → 2.505", "C6–Ir1 2.585 → 2.505"], "columns": "atom | place at x = 0, in Å from the defect's middle | move to x = 1, in Å | moments at x = 0 and 1, in μB", "nearest_atoms": ["Ir1 | 0.00 0.00 0.00 | -0.07 0.07 -0.07 | 0.00 0.33", "C1 | -1.05 1.05 -1.05 | -0.07 0.07 -0.07 | 0.00 0.19", "C2 | 1.05 -1.05 -1.05 | 0.00 0.00 0.05 | 0.00 0.03", "C3 | -1.05 -1.05 1.05 | 0.05 0.00 0.00 | 0.00 0.03", "C4 | 1.05 1.05 1.05 | 0.00 -0.05 0.00 | 0.00 0.03", "C5 | -1.83 1.83 -0.01 | -0.01 0.01 0.00 | 0.00 0.02", "C6 | -1.83 0.01 -1.83 | -0.01 0.00 -0.01 | 0.00 0.02", "C7 | -0.01 1.83 -1.83 | 0.00 0.01 -0.01 | 0.00 0.02", "C8 | 1.83 0.01 1.83 | 0.01 -0.01 0.01 | 0.00 0.02", "C9 | 1.83 -1.83 -0.01 | 0.01 -0.01 0.01 | 0.00 0.02", "C10 | -0.01 -1.83 1.83 | 0.01 -0.01 0.01 | 0.00 0.02"]}, "curves_in_HSE06": {"columns": "x | Q in u½Å | the cell's energy in eV above its own minimum, of Ir_C(+1) | of Ir_C(0). Brackets mark a point that the curve leaves out, as one charge's electrons are changing their state there or before it, and a dash one that wasn't obtained.", "points": ["-2.65 | -4.77 | 2.591 | –", "-1.96 | -3.52 | 1.403 | –", "-1.30 | -2.35 | 0.610 | –", "-0.65 | -1.17 | 0.147 | (0.298)", "0.00 | 0.00 | 0.000 | 0.285", "0.25 | 0.45 | 0.021 | 0.161", "0.50 | 0.90 | 0.083 | 0.072", "0.75 | 1.35 | 0.184 | 0.018", "1.00 | 1.80 | 0.323 | 0.000", "1.70 | 3.05 | 0.903 | 0.143", "2.42 | 4.35 | 1.802 | 0.610", "3.13 | 5.63 | 2.996 | 1.416", "3.84 | 6.91 | 4.545 | 2.619"]}, "host_crystal": {"primitive_cell_Å": ["0.0000 1.7799 -1.7799", "-1.7799 -1.7799 0.0000", "0.0000 1.7799 1.7799"], "supercell_matrix": [[-3, 0, 3], [-3, 0, -3], [-3, -6, -3]], "nearest_image_Å": 10.7, "means_over_directions_in_r²SCAN": {"optical_permittivity": 5.78, "static_permittivity": 5.78}, "masses_of_one_band_and_valley_in_HSE06": {"electron": {"density_of_states": 0.48, "harmonic_mean": 0.37}, "hole": {"density_of_states": 0.61, "harmonic_mean": 0.33}}}, "run_times": ["HSE06 relaxation and search for lower electronic states in our DFT code, 3 runs (216 atoms): 20 to 29 s each on one H100.", "HSE06 in our DFT code: both charges' relaxations, the points of both curves, and the searches for lower electronic states (216 atoms): 224 s on one H100.", "HSE06 relaxation of the perfect supercell, and band edges in the primitive cell, in our DFT code (216 atoms): 9 s on one H200.", "HSE06 electron–phonon couplings with the band edges in our DFT code (216 atoms): 111 s on one H100.", "DD-r²SCAN in our DFT code: both charges' relaxations, the points of both curves, and the searches for lower electronic states (216 atoms): 345 s on one H100.", "DD-r²SCAN relaxation of the perfect supercell, and band edges in the primitive cell, in our DFT code (216 atoms): 15 s on one H100.", "HISS in our DFT code: both charges' relaxations, the points of both curves, and the searches for lower electronic states (216 atoms): 232 s on one H100.", "HISS relaxation of the perfect supercell, and band edges in the primitive cell, in our DFT code (216 atoms): 27 s on one H200.", "r²SCAN in our DFT code: both charges' relaxations, the points of both curves, and the searches for lower electronic states (216 atoms): 1,668 s on 32 vCPUs (AMD EPYC 9755).", "r²SCAN relaxation of the perfect supercell, and band edges in the primitive cell, in our DFT code (216 atoms): 71 s on 32 vCPUs (Intel Xeon)."]}